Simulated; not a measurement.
{"formula": "BaNiIn4", "space_group": "Pmma", "property": "electric field gradients and quadrupole couplings", "method": {"name": "r²SCAN", "program": "dft", "known_error": "In our tests on 74 crystals, 83 quadrupole couplings of various elements lay typically 10% from the measured ones, and within 25% four times in five, though small ones can be far off."}, "notes": ["The gradients are for atoms at rest. Vzz is the tensor's principal value of largest size. A coupling is the size of eQVzz/h, for the isotope's tabulated quadrupole moment Q (Stone, IAEA, INDC(NDS)-0833, 2021). A site's number counts its element's sites in the structure's order.", "Spin–orbit coupling is left out, which can move the gradients at and beside In. In our tests it moved some heavy elements' by next to nothing, and Bi's in Bi₂Se₃ by over half."], "caution": "Some of these results are doubtful; see the notes after them.", "values": {"sites": {"Ba": {"Vzz_1e21_V_per_m2": -4.69, "asymmetry": 0.43, "isotope": "137Ba", "quadrupole_coupling_size_MHz": 26.8, "highest_NQR_line_MHz": 13.8}, "Ni": {"Vzz_1e21_V_per_m2": null}, "In1": {"Vzz_1e21_V_per_m2": -20.1, "asymmetry": 0.35, "Vzz_axis": "towards a neighbouring Ni", "isotope": "115In", "quadrupole_coupling_size_MHz": 376, "highest_NQR_line_MHz": 62.0}, "In2": {"Vzz_1e21_V_per_m2": 3.9, "asymmetry": 0.55, "Vzz_axis": "along a", "isotope": "115In", "quadrupole_coupling_size_MHz": 72.9, "highest_NQR_line_MHz": 11.8}, "In3": {"Vzz_1e21_V_per_m2": 8.03, "asymmetry": 0.28, "Vzz_axis": "at 83° to its shortest bond (to Ni)", "isotope": "115In", "quadrupole_coupling_size_MHz": 150, "highest_NQR_line_MHz": 24.8}}}, "structure": {"cell": {"a": 8.546, "b": 4.331, "c": 8.285}, "sites": [["Ba", "2e", 0.25, 0, 0.4069], ["Ni", "2e", 0.25, 0, 0.8368], ["In", "2a", 0, 0, 0], ["In", "2f", 0.25, 0.5, 0.0627], ["In", "4j", 0.0725, 0.5, 0.7238]], "relaxed_in": "r²SCAN", "starting_structure": "a calculated one from the Alexandria database"}, "ground_state": {"method": "r²SCAN", "program": "dft", "energy_above_hull_meV_per_atom": 66, "magnetic_order": "none"}, "notes_on_the_results": {"notes": ["In 10²¹ V/m², Vzz comes out as +0.6 (asymmetry 0.95) at Ni. That isn't given as a value, since it changes much with the k-points.", "By Löwdin's projections, In1's p orbital along the axis of Vzz holds 0.84 electrons, and the two across it 0.62 each on average; In2's p orbital along the axis of Vzz holds 0.64 electrons, and the two across it 0.72 each on average; In3's p orbital along the axis of Vzz holds 0.62 electrons, and the two across it 0.72 each on average. These counts move charge from anions to cations, so they compare only between sites with like neighbours, and to about 0.03 electron. In our tests such counts followed large changes of a gradient, but not always those of about 10%.", "At Ba, a coarser mesh of k-points may change the gradient by up to a quarter, or by 0.04 × 10²¹ V/m² where it is small.", "Where the asymmetry is near 1, Vzz's sign and axis say little."]}, "run_times": {"this_property": ["r²SCAN single point with electric field gradients, 2 runs (12 atoms): 13 s (300 k-points) and 39 s (648 k-points) on 16 vCPUs.", "r²SCAN single point (12 atoms, 300 k-points): 30 s on 16 vCPUs (Intel Xeon).", "Together these used 22 vCPU-minutes."]}}